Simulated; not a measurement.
{"formula": "K2CdO2", "space_group": "Pbcn", "property": "electronic permittivity and Born charges", "method": {"name": "HSE06 perturbation theory, with the ions held, on the structure from r²SCAN", "program": "dft", "known_error": "In our tests of HSE06 on 19 crystals without moments, the electronic permittivity was typically 2% from the measured one, and at worst 35% too low."}, "notes": ["The indices and the reflectance, at normal incidence, hold well below the gap and above the vibrations, and the polarisability is by Clausius and Mossotti's relation. A single permittivity is a mean over directions, and the single index and the reflectance follow from the mean electronic permittivity. The principal indices are listed lowest first, and the birefringence is their spread.", "Tensors have x along a and y in the plane of a and b, and a Born tensor is that of the atom at its site's listed position, with a row for each direction of the field.", "The structure's stability wasn't tested in HSE06.", "The remaining notes are on the crystal's structure and ground state.", "The gap of an oxide of Zn, Cd, In or tetravalent Sn in r²SCAN is often half the real one."], "caution": "The crystal's structure or ground state is in some doubt; see the notes after the results.", "structure": {"cell": {"a": 9.974, "b": 6.173, "c": 6.196}, "sites": [["K", "8d", 0.1554, 0.102, 0.1087], ["Cd", "4c", 0, 0.5388, 0.25], ["O", "8d", 0.0992, 0.3003, 0.4794]], "relaxed_in": "r²SCAN", "starting_structure": "a measured one from the Crystallography Open Database"}, "values": {"electronic_permittivity": 3.12, "refractive_index": 1.77, "principal_refractive_indices": [1.692, 1.73, 1.872], "birefringence": 0.18, "reflectance_below_the_gap": 0.077, "electronic_polarisability_Å3_per_formula_unit": 9.43, "electronic_permittivity_tensor": [[2.86, 0, 0], [0, 2.99, 0], [0, 0, 3.5]], "born_charges_e": [{"site": "K", "mean": 1.14, "tensor": [[1.19, -0.05, -0.04], [-0.11, 1.18, 0.09], [0.02, 0.05, 1.04]]}, {"site": "Cd", "mean": 1.8, "tensor": [[1.27, 0, -0.13], [0, 1.54, 0], [-0.03, 0, 2.57]]}, {"site": "O", "mean": -2.04, "tensor": [[-1.83, 0.34, 0.04], [0.34, -1.96, -0.12], [-0.03, 0.09, -2.33]]}]}, "ground_state": {"method": "r²SCAN", "program": "dft", "energy_above_hull_meV_per_atom": 0, "magnetic_order": "none"}, "notes_on_the_results": {"notes": ["The remaining notes are on the crystal's structure and ground state.", "Learned potentials relaxed some other structures of this formula and put them higher, and DFT didn't calculate them, so one may still be lower."]}, "run_times": {"this_property": ["HSE06 single point (20 atoms, 18 k-points): 29 s on 16 vCPUs (Intel Xeon).", "HSE06 DFPT permittivity and Born charges with their ground state (20 atoms, 18 k-points, further k-points of its own for the field's response): 2.0 min on 32 vCPUs (Intel Xeon).", "Together these used 73 vCPU-minutes."]}}